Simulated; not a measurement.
{"step": "CH2NH* → CH2* + NH*", "face": "C49-TiSi₂(021)", "about": "Part of a network of reactions for the thermal atomic layer deposition of TiSi2 on itself. The slab was cut from the crystal at rev-vdW-DF2's lattice (a = 3.537, b = 13.585, c = 3.572 Å), and is 8.6 Å thick, with its lowest 56% of atoms held and Si outermost. In rev-vdW-DF2 it had the lowest surface energy, by only 0.1%, of 34 endings of 9 low-index faces that aren't polar, each in its smallest cell, at chemical potentials midway between those of the film's equilibria with its two neighbouring solids. In rev-vdW-DF2's tests of this slab with Cl, CO and an adatom, a finer k-mesh than the energies' moved an energy of adsorption by up to 0.010 eV (0.7%), a wider cell (where the site was the same) by 0.01 eV (0.8%), and more held layers by 0.04 eV (3.3%), where the percentages are of those energies' mean size. By rev-vdW-DF2's static energies this ending would take up more Si even at the film's Si-poor limit, so a lone fragment here binds to a face that would probably be partly covered. The solid TiSi2 of a cycle's reactions is the usual form, against which this one's static energy is -0.015 eV an atom in rev-vdW-DF2. The film is taken to be this form of the crystal, though it may grow in another, or be amorphous.", "method": "Plane-wave PAW DFT in our DFT code. rev-vdW-DF2 made the structures and vibrations, from starts that learned potentials proposed, and r²SCAN+rVV10, optB88-vdW and RPBE are single points on those structures. optB88-vdW is close kin to rev-vdW-DF2, so their agreement shows little, and RPBE has no dispersion, so it binds large fragments too weakly. A star marks what is adsorbed. Each fragment is alone in its cell on a clean face, where a film that grows is crowded and rough. Energies are electronic, with no zero-point energy unless they say so. The slab is Ti30Si60, with its lowest 50 atoms held, in a cell of 1.36 nm² by 25 Å, with a dipole correction. Its k-mesh is 2×2 shifted for structures and 3×3 for energies, which are extrapolated from a Gaussian smearing of 0.2 eV. Each energy had a search for lower electronic states. rev-vdW-DF2's also tested for a magnet, and the other methods have spin only where it found one. Wavenumbers are with the slab held still, so by the reduced mass the stretch of a bond to one of its atoms is too low, by up to about half where that atom is much the lighter. Reactants and products are each at their lowest found, and apart, from runs that aren't among those timed here. Free molecules and solids were relaxed in rev-vdW-DF2 too, in cells and meshes of their own, and each method has one cutoff for them and the slab. Atoms count as bonded within 1.22 times the sum of their covalent radii plus 0.1 Å, and hollows of different stacking aren't told apart.", "search": "The learned potential PET-MAD began 18 scans and 40 guesses with the bonds half made, and refined the lowest, which it also tried at 24 other places. Another learned potential climbed from 32 copies of the lowest tops. DFT tried 2 of the lowest paths, and a lower one may exist. Moves between sites and conformers are taken to be faster than the step. One calculator jumped between all these structures, which is the likely cause of any warning on its trajectory's energy.", "known_errors": ["Against 15 barriers of small molecules on Ru, Rh, Ir and NiAl, derived from measurements (three are those of functionals that match molecular beams, one of them RPBE), the mean absolute error was 0.41 eV (46% of the mean size) in rev-vdW-DF2, 0.50 (55%) in r²SCAN+rVV10, 0.35 (39%) in optB88-vdW and 0.16 (18%) in RPBE. On average rev-vdW-DF2 put the 7 from the gas 0.56 eV (77%) too low, the 5 splittings on the surface 0.29 eV (31%) too low and the 3 recombinations 0.28 eV (22%) too high. In rev-vdW-DF2, 29 differences between them of over 0.2 eV (0.87 on average) were 58% off, and 86% had the right sign. So rev-vdW-DF2 missed our pass mark (0.2 eV and 25%, with differences under 50% off and 85% right in sign). RPBE met it. Trends between faces are barely tested. No measured case had a halogen, a precursor or a large ligand, or was on Mo or a silicide.", "A random 162 steps were searched again on PET-MAD alone, about three times as hard and from another seed. In rev-vdW-DF2 its top was over 0.1 eV lower (about 14% of a typical barrier) in 24, and that much higher in 11. Only 10 of the lower ones were converged saddles that lead to the products, and those were at most 0.5 eV lower.", "As a test of the program alone, VASP made r²SCAN+rVV10 single points on the same structures for 1099 steps of smaller fragments without spin. Its barriers differed from our DFT code's by a mean 0.004 eV (0.6% of their mean size), and by at most 0.03."], "outcome": "The top is a saddle that was converged on DFT's forces, with a negative curvature along its mode. DFT relaxations from its two sides gave the structures before and after it. Those could stop at 0.05 eV/Å, so either may be a shelf and no true minimum.", "top_above_the_reactants_eV": {"rev-vdW-DF2": 0.76, "r²SCAN+rVV10": 0.86, "optB88-vdW": 0.8, "RPBE": 0.87, "range": "0.11 eV, 13% of their mean size (0.10 eV without RPBE)"}, "top_above_the_free_molecule_eV": {"rev-vdW-DF2": -1.14, "r²SCAN+rVV10": -1.27, "optB88-vdW": -1.12, "RPBE": -0.23, "range": "1.04 eV, 111% of their mean size (0.15 eV without RPBE)", "signs": "agree"}, "reaction_energy_eV": {"rev-vdW-DF2": -0.79, "r²SCAN+rVV10": -0.78, "optB88-vdW": -0.81, "RPBE": -0.72, "range": "0.09 eV, 12% of their mean size (0.03 eV without RPBE)", "signs": "agree"}, "rates": {"about": "By transition-state theory, at kT/h over the highest in free energy of the top and the two sides, with no tunnelling, diffusion or count of equivalent paths. Where two fragments meet, a constant is per site, and is to be multiplied by both coverages. The adsorbate's atoms vibrate harmonically on a rigid slab, with imaginary modes and those under 50 cm⁻¹ raised to that, which understates the entropy of what is loosely bound.", "°C": [200, 300, 400], "forward": {"rev-vdW-DF2_zero_point_change_to_the_top_eV": -0.09, "rev-vdW-DF2_prefactor_over_the_top_at_300_°C_per_s": "1.6e+13", "log10_rate_constant_per_s": {"rev-vdW-DF2": [5.9, 7.3, 8.2], "r²SCAN+rVV10": [4.9, 6.5, 7.5], "optB88-vdW": [5.6, 7.0, 8.0], "RPBE": [4.8, 6.4, 7.5], "range": [1.1, 0.9, 0.7], "range_without_RPBE": [1.0, 0.8, 0.7]}}, "backward": {"rev-vdW-DF2_zero_point_change_to_the_top_eV": 0.01, "rev-vdW-DF2_prefactor_over_the_top_at_300_°C_per_s": "8.8e+12", "log10_rate_constant_per_s": {"rev-vdW-DF2": [-3.7, -0.8, 1.3], "r²SCAN+rVV10": [-4.6, -1.5, 0.6], "optB88-vdW": [-4.2, -1.2, 0.9], "RPBE": [-4.0, -1.0, 1.1], "range": [0.9, 0.7, 0.7], "range_without_RPBE": [0.9, 0.7, 0.7]}}, "from_the_gas": {"about": "Of an ideal gas that is trapped at every collision, and then either leaves or takes this step, on 15 sites a nm².", "collisions_per_site_and_s_at_10_Pa": [15000.0, 14000.0, 13000.0], "log10_chance_per_collision": {"rev-vdW-DF2": [0.0, 0.0, 0.0], "r²SCAN+rVV10": [0.0, 0.0, 0.0], "optB88-vdW": [0.0, 0.0, 0.0], "RPBE": [-2.2, -2.5, -2.7], "range": [2.2, 2.5, 2.7], "range_without_RPBE": [0.0, 0.0, 0.0]}}}, "in_rev-vdW-DF2": {"apart": {"CH2NH*": "C to 1 Si; N to 2 Ti", "CH2*": "C to 1 Si and 1 Ti", "NH*": "N to 1 Si and 2 Ti"}, "along_the_path": {"before": {"eV_against_the_top_on_the_structures_mesh": -0.27, "parting_C1–N4_Å": 1.49, "bonded": "C to 1 Si and 1 Ti; N to 1 Si and 1 Ti"}, "top": {"eV_against_the_top_on_the_structures_mesh": 0.0, "parting_C1–N4_Å": 1.83, "bonded": "C to 1 Si and 1 Ti; N to 1 Si and 2 Ti"}, "after": {"eV_against_the_top_on_the_structures_mesh": -1.34, "parting_C1–N4_Å": 2.78, "bonded": "C to 1 Si and 1 Ti; N to 1 Si and 2 Ti"}}, "at_the_top": {"bonds_to_the_slab_Å": {"C1–Si(s)": [1.96], "C1–Ti(s)": [2.39], "N4–Si(s)": [1.85], "N4–Ti(s)": [2.3, 2.31]}, "own_bonds_Å": {"C1–H2": 1.1, "C1–H3": 1.1, "C1–N4": 1.83, "N4–H5": 1.02}, "bader_charge_e": -1.52, "bader_charges_e": {"C1": -0.64, "H2": 0.07, "H3": 0.07, "N4": -1.42, "H5": 0.4}, "work_function_eV": {"clean": 4.95, "with_it": 4.48}, "d_band_centre_of_the_bonded_atoms_when_clean_eV": 1.01, "largest_move_of_a_slab_atom_Å": 0.31, "wavenumbers_cm-1": "461i 177 264 328 394 442 550 594 973 1089 1099 1298 2977 3049 3416", "structure_Å": "C1 0.00 0.00 0.91; H2 0.18 -0.86 1.57; H3 -0.30 0.88 1.50; N4 1.77 0.24 0.52; H5 2.07 -0.17 1.40; Ti(s) 0.45 1.21 -1.10; Si(s) -1.25 -0.74 -0.40; Ti(s) 2.96 -1.01 -1.01; Si(s) 2.88 1.65 0.11"}}, "notes": ["No barrier was sought between the gas and its adsorbed state."], "doubts": ["Some of these results are doubtful; see the notes after them."], "notes_on_the_results": {"doubts": ["CH2NH* moves an atom of the slab by 1.02 Å, so it doesn't simply lie on the face as that was cut."]}, "run_times": ["a search for a fragment's poses with the learned potential PET-MAD (95 atoms): 268 s on 16 vCPUs (AMD EPYC).", "a search for a step's saddles with the learned potential PET-MAD (95 atoms): 363 s on 16 vCPUs (AMD EPYC).", "rev-vdW-DF2 search for a saddle and its ends in our DFT code, with the learned potential PET-MAD choosing the steps (95 atoms): 886 s on 16 vCPUs (Intel Xeon).", "rev-vdW-DF2 relaxation of a slab in our DFT code (90 atoms): 52 s on 16 vCPUs (Intel Xeon).", "rev-vdW-DF2 single point on a slab in our DFT code, with a search for lower electronic states, 3 runs (90 to 95 atoms): 31 to 709 s each on 16 vCPUs (AMD EPYC, Intel Xeon).", "r²SCAN+rVV10 single point on a slab in our DFT code, with a search for lower electronic states, 2 runs (90 to 95 atoms): 119 to 161 s each on 16 vCPUs (AMD EPYC).", "optB88-vdW single point on a slab in our DFT code, with a search for lower electronic states, 2 runs (90 to 95 atoms): 33 to 43 s each on 16 vCPUs (AMD EPYC).", "RPBE single point on a slab in our DFT code, with a search for lower electronic states, 2 runs (90 to 95 atoms): 40 to 44 s each on 16 vCPUs (AMD EPYC).", "searches for saddles and their ends with a learned potential, and not DFT (95 atoms): 20 s on one shared H100.", "rev-vdW-DF2 force constants of an adsorbate by finite differences in our DFT code (95 atoms): 824 s on 16 vCPUs (Intel Xeon)."]}